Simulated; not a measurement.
{"formula": "SrMn2As2", "space_group": "P-3m1", "property": "relaxed structure and ground state", "method": {"name": "rVV10", "program": "VASP 6.6.1", "in_general": "The crystal is relaxed with density functional theory in VASP, a plane-wave PAW code, using rVV10, a nonlocal van der Waals functional, with spin. DFT starts from a learned potential's guess (PET-MAD or PET-OMat) where that lies near the starting structure, and from the starting structure too where the guess goes far. A few collinear magnetic orders are tried wherever a moment survives, and the relaxation keeps the starting symmetry unless such an order lowers it. All this is at 0 K, for perfectly ordered crystals, without zero-point energy, spin–orbit coupling or a Hubbard U. VASP gives the energies, forces and stresses, and our own optimiser moves the atoms and the cell, with the stress corrected for the finite cutoff.", "caveats": ["This functional's exchange is a GGA's, which makes a magnetic insulator's gap far too narrow, or closes it. In our test rev-vdW-DF2 gave NiCl₂ 1.0 eV, where HSE06 gave 4.2."]}, "notes": ["This functional's exchange is a GGA's, which makes a magnetic insulator's gap far too narrow, or closes it. In our test rev-vdW-DF2 gave NiCl₂ 1.0 eV, where HSE06 gave 4.2."], "values": {"volume_Å3_per_atom": 22.61, "density_g_per_cm3": 5.1, "formation_energy_eV_per_atom": -0.511, "band_gap_eV": 0.0, "magnetic_order": "antiferromagnetic", "net_spin_moment_μB_per_formula_unit": 0.0, "largest_atomic_spin_moment_μB": 3.47}, "structure": {"cell": {"a": 4.231, "c": 7.293}, "sites": [["Sr", "1a", 0, 0, 0], ["Mn", "2d", "1/3", "2/3", 0.3906], ["As", "2d", "1/3", "2/3", 0.7256]], "relaxed_in": "rVV10", "starting_structure": "a calculated one from the Materials Project", "before_relaxation": {"space_group": "P-3m1", "cell": {"a": 4.076, "c": 7.351}, "sites": [["Sr", "1a", 0, 0, 0], ["Mn", "2d", "1/3", "2/3", 0.3877], ["As", "2d", "1/3", "2/3", 0.718]]}}, "notes_on_the_results": {"notes": ["Relaxed SrMn₂As₂: space group P-3m1, 5 atoms in the primitive cell, 22.61 Å³ per atom, 5.10 g/cm³", "Neighbours: Sr has 6 As at 3.16 Å [SrAs₆ octahedron, angles 84 to 96°]. Mn has 4 As (1 at 2.44 and 3 at 2.59 Å) and 3 Mn at 2.92 Å [MnAs₄ tetrahedron]. As has 4 Mn (1 at 2.44 and 3 at 2.59 Å) and 3 Sr at 3.16 Å. The shortest Sr–Mn distance is 3.75 Å.", "Formation energy: −0.511 eV per atom, from fcc Sr (space group Fm-3m), antiferromagnetic γ-Mn (space group I4/mmm, not its usual form) and grey As (space group R-3m).", "Magnetism: antiferromagnetic, with no net moment. Spins are opposed in all of the Mn–Mn pairs at 2.92 Å. The spins form alternating (001) layers, 1.6 to 5.7 Å apart. The moments within atomic spheres, whose radii are about 0.4 of each atom's shortest bond and so grow with it, are Mn ±3.47 μB.", "This is the lowest state found from 21 collinear starts. On one structure close to the final one, rougher runs with fewer k-points give the states these energies in meV per Mn, by the share of Mn–Mn pairs that are opposed: this order (all at 2.92 Å and all at 6.20 Å), −353; all at 2.92 Å and none at 6.20 Å, −340; 2/3 at 2.92 Å and 1/3 at 6.20 Å, −278; 1/3 at 2.92 Å and 1/3 at 6.20 Å, −136; parallel, 0. With each relaxed and with the full k-points, this state lies 283 meV per Mn below parallel spins. The list leaves out further states, from −32 up.", "Band gap (rVV10): none, as the valence and conduction bands overlap, by at least 0.10 eV. The density of states at the Fermi level, averaged over about 0.1 eV, is 0.22 per eV per atom."]}, "run_times": {"this_calculation": ["The learned potential PET-OMat, first guess at the structure, which DFT may not use (5 atoms): 8 s on 4 vCPUs (Intel Xeon).", "VASP, rVV10 single point, 29 runs: from 33 s (5 atoms, 75 k-points, spin-polarised, light settings) to 5.5 min (10 atoms, 288 k-points, spin-polarised) on 16 vCPUs, summing to 68 min.", "The learned potential PET-OMat, finite-difference Hessian to precondition DFT's relaxation, 8 runs: from 8 s (5 atoms) to 13 s (10 atoms) on 4 vCPUs (AMD EPYC), summing to 81 s.", "VASP, rVV10 relaxation, 8 runs (spin-polarised): from 4.4 min (5 atoms, 196 k-points, 5 steps) to 28 min (10 atoms, 120 k-points, 7 steps) on 16 vCPUs, summing to 87 min.", "VASP, rVV10 single point with band energies (5 atoms, 576 k-points, bands at 557 k-points, spin-polarised): 7.4 min on 16 vCPUs (Intel Xeon).", "Together these used 43 vCPU-hours."]}}